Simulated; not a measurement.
{"property": "core-level binding energies and their shifts (XPS)", "surface": "GaN(10-10), with one OH on each top Ga and one H on each top N", "species": "The face's own top atoms, with nothing added.", "structure_from": "r²SCAN+rVV10 in our DFT code relaxed it.", "series": ["Core levels of GaN(10-10), changing how the surface is ended"], "slab": "The slab was cut from the bulk crystal, with 4 bilayers and the same ending on its back. That and the lowest 2 bilayers are held. The best arrangements from annealing with the learned potential PET-MAD-S were at most 0.01 eV lower in DFT. Here its cell has 48 Ga, 48 N, 12 O and 24 H in all, on 0.99 nm².", "definition": "A binding energy is the energy that takes one electron out of that atom's core shell, with the other electrons relaxed and the nuclei held, as in the main line of an X-ray photoelectron spectrum (XPS). It counts from the clean face's vacuum level, with the substrate's own lines held where they are on the clean face, as spectra are aligned in practice. A measured spectrum counts from the sample's Fermi level, and so lies several eV lower, so it's the distances between the lines here, the substrate's included, that compare with one. A shift is this line less the other, so that a positive one is a higher binding energy. Its initial-state part is the change in the depth of the shell's Kohn–Sham level without a hole, and its final-state part is the rest, which is negative where the hole is better screened. Satellites, multiplets and vibrations are left out.", "method": "Plane-wave PAW DFT in VASP 6.6.1, in r²SCAN, HSE06 and PBEsol, all on that one structure, with a cutoff of 450 eV, real-space projectors, Gaussian smearing of 0.05 eV, the Γ point, and the Coulomb kernel cut off across the vacuum. The PAW files are Ga_d, N_GW, O and H. Each energy is the difference of two self-consistent total energies, with and without the hole (ΔSCF). The hole is spherical and has no spin, and the rest of the core is frozen. The runs have no spin. The electron leaves the slab. Our own classical correction turns the thin slab, with a hole in every cell, into a thick solid with one hole. It treats the hole as a charge in a layered dielectric (after Komsa and Pasquarello, Phys. Rev. Lett. 110, 095505, 2013), whose permittivity is the slab's own answer to a field in r²SCAN. With a hole the bands' fillings are held, with few or no empty bands, so VASP's warnings of too few bands and of their order are expected. The energy is minimised until a step gains under 3 meV, or for at most 16 steps (twice, if those still gain over 30), in PBEsol from the ground state's orbitals, and then in each other functional from the last one's. That aims at the state which grows out of the ground state, though where the hole pulls an empty level down, electrons can drift into it. Charges are Bader's, from critic2, and count the hole's own. They're only a rough guide to a shift, since a hole makes its atom's basin swell, and the border between two atoms of one element moves easily. A bond here is a distance within about 0.4 Å of the sum of two covalent radii.", "scale": "The calculation gives only differences, so each functional is made to match one measured line of each element, which no shift depends on: O 1s at 539.9 eV in H2O gas (as given by Ozaki et al., 2016); Ga 2p3/2 at 1116.4 eV from the Fermi level in gallium (as given by the X-Ray Data Booklet), with HSE06 made to match r²SCAN on GaMe3 gas instead; N 1s at 405.52 eV in NH3 gas (as given by Jana and Herbert, 2023). ", "known_errors": "Our lab check was on OH, water and small molecules on oxides, half of them on TiO₂. r²SCAN missed 14 measured shifts between two lines of one element in one sample by 0.30 eV on average, or 11% of their mean size (HSE06 by 0.31 eV and PBEsol by 0.29 eV), and by 1.1 at most, and had the right sign in 14 of the 14 of 0.2 eV or more. It missed 4 distances between lines of unlike elements by 0.34 eV on average, or 0.16% (HSE06 by 0.26 eV and PBEsol by 0.53 eV), and by 0.5 at most. That met our own marks. It had no case like this one, with such a species on this sort of substrate, so these values' errors may be larger. The scale of Ga is set in a metallic crystal, and carries over to other materials less well. On such scales r²SCAN's binding energies of gases were off from measurements by -0.1 to +0.1 eV for Sn, -1.2 to -0.3 eV for Ti, -1.1 to -0.3 eV for Cr, +0.3 to +0.4 eV for Fe and +0.2 to +0.9 eV for Co (at most 0.3%), and no other element was tested. A distance between such a line and another element's has that error too, and shifts between like compounds should be surer. On the molecules by which we chose the PAW files, r²SCAN's shifts differed on average from those of all-electron PySCF, whose whole core relaxes, by 0.03 eV for O (2%; 8 molecules; 0.05 eV in the final-state part alone), 0.04 eV for Ga (2%; 4 molecules; 0.29 eV in the final-state part alone) and 0.04 eV for N (1%; 8 molecules; 0.02 eV in the final-state part alone). In tests on a few insulators and semiconductors, a line moved by 0.03 eV on average and 0.16 at most with the holes twice as far apart, at the same coverage (21 holes, in PBEsol); by 0.03 eV on average and 0.10 at most with a thicker slab (9 holes, in PBEsol); by 0.01 eV on average and 0.08 at most with a finer k-mesh (15 holes, in PBEsol); by 0.03 eV on average and 0.13 at most with a cutoff of 600 eV and exact projectors (9 holes, in r²SCAN). Between our thin slabs of one compound, the distance of the substrate's own lines from each other varies by up to about 0.4 eV (0.7 in SrTiO₃). A line also depends on its structure: bonds 0.02 Å shorter moved one molecule's Hf 4f by 0.22 eV.", "substrate": {"about": "Its own lines are of a hole on one atom near the clean slab's middle, which is only 6 Å under its outermost atoms, moved by their initial-state shifts to the mean of that element's atoms there.", "binding_energy_eV": {"Ga 2p3/2": {"r²SCAN": 1122.12, "HSE06": 1122.23, "PBEsol": 1121.91}, "N 1s": {"r²SCAN": 402.17, "HSE06": 402.32, "PBEsol": 402.33}}, "electronic_permittivity_in_the_slab's_middle_in_r²SCAN": 5.3}, "lines": [{"line": "O 1s", "atom": "O1", "which_is": "O bonded to H and Ga", "atoms_like_it_with_itself": 6, "bond_lengths_ang": {"H": [0.97], "Ga": [1.82]}, "hydrogen_bonds": ["accepted from N, 2.26 Å from the H"], "height_over_the_clean_face's_outermost_heavy_atom_ang": 0.0, "binding_energy_eV": {"r²SCAN": 536.26, "HSE06": 536.28, "PBEsol": 536.26}, "in_r²SCAN": {"bader_charge_without_and_with_the_hole_e": [-1.28, -0.83], "correction_for_the_hole's_images_already_included_eV": 3.52}}, {"line": "Ga 2p3/2", "atom": "Ga2", "which_is": "Ga bonded to O and 3 N", "atoms_like_it_with_itself": 6, "bond_lengths_ang": {"O": [1.82], "N": [1.94, 1.94, 1.95]}, "height_over_the_clean_face's_outermost_heavy_atom_ang": -1.7, "binding_energy_eV": {"r²SCAN": 1122.24, "HSE06": 1122.35, "PBEsol": 1122.03}, "shifts": [{"from": "the substrate's own line", "eV": {"r²SCAN": 0.11, "HSE06": 0.13, "PBEsol": 0.12}, "initial-state_part_in_r²SCAN_eV": -0.29, "final-state_part_in_r²SCAN_eV": 0.4}], "in_r²SCAN": {"bader_charge_without_and_with_the_hole_e": [1.7, 2.05], "correction_for_the_hole's_images_already_included_eV": 3.3}}, {"line": "N 1s", "atom": "N3", "which_is": "N bonded to H and 3 Ga", "atoms_like_it_with_itself": 6, "bond_lengths_ang": {"H": [1.02], "Ga": [1.94, 1.94, 1.95]}, "hydrogen_bonds": ["donated to O, 2.26 Å from the H"], "height_over_the_clean_face's_outermost_heavy_atom_ang": -1.7, "binding_energy_eV": {"r²SCAN": 403.08, "HSE06": 403.21, "PBEsol": 403.14}, "shifts": [{"from": "the substrate's own line", "eV": {"r²SCAN": 0.91, "HSE06": 0.88, "PBEsol": 0.81}, "initial-state_part_in_r²SCAN_eV": 0.24, "final-state_part_in_r²SCAN_eV": 0.67}], "in_r²SCAN": {"bader_charge_without_and_with_the_hole_e": [-1.52, -1.34], "correction_for_the_hole's_images_already_included_eV": 3.28}}, {"line": "Ga 2p3/2", "atom": "Ga4", "which_is": "Ga bonded to 4 N", "atoms_like_it_with_itself": 6, "bond_lengths_ang": {"N": [1.93, 1.94, 1.94, 1.94]}, "height_over_the_clean_face's_outermost_heavy_atom_ang": -2.6, "binding_energy_eV": {"r²SCAN": 1122.35, "HSE06": 1122.46, "PBEsol": 1122.13}, "shifts": [{"from": "the substrate's own line", "eV": {"r²SCAN": 0.23, "HSE06": 0.23, "PBEsol": 0.23}, "initial-state_part_in_r²SCAN_eV": 0.05, "final-state_part_in_r²SCAN_eV": 0.18}], "in_r²SCAN": {"bader_charge_without_and_with_the_hole_e": [1.63, 1.97], "correction_for_the_hole's_images_already_included_eV": 3.21}}, {"line": "N 1s", "atom": "N5", "which_is": "N bonded to 4 Ga", "atoms_like_it_with_itself": 6, "bond_lengths_ang": {"Ga": [1.93, 1.94, 1.94, 1.95]}, "height_over_the_clean_face's_outermost_heavy_atom_ang": -2.6, "binding_energy_eV": {"r²SCAN": 402.27, "HSE06": 402.42, "PBEsol": 402.43}, "shifts": [{"from": "the substrate's own line", "eV": {"r²SCAN": 0.09, "HSE06": 0.1, "PBEsol": 0.1}, "initial-state_part_in_r²SCAN_eV": -0.07, "final-state_part_in_r²SCAN_eV": 0.16}], "in_r²SCAN": {"bader_charge_without_and_with_the_hole_e": [-1.61, -1.34], "correction_for_the_hole's_images_already_included_eV": 3.22}}], "agreement_of_the_functionals": {"shifts_whose_sign_they_agree_on": 3, "shifts_whose_sign_they_disagree_on": 0, "other_shifts_within_0.1_eV_of_zero_in_one_or_more": 1, "their_mean_span": "0.03 eV, or 9% of the shifts' mean size"}, "structure": {"about": "In Å, with z along the outward normal. The atoms with lines are numbered, and the slab's nearest atoms follow.", "cell_ang": [[10.845, 0.0, 0.0], [-4.937, 9.095, 0.0], [0.0, 0.0, 24.0]], "atoms": ["O1 0.00 0.00 0.00", "Ga2 2.25 -3.86 -1.67", "N3 1.32 -2.15 -1.74", "Ga4 2.39 -0.78 -2.61", "N5 1.47 0.91 -2.61", "H 0.72 0.45 0.47", "H 1.12 -1.80 -0.79", "Ga -0.22 0.69 -1.67", "O 2.46 -4.55 0.00", "Ga 1.16 1.47 -4.44", "N 2.70 -1.36 -4.44", "Ga -0.40 -2.30 -2.61", "N 1.15 -5.15 -2.62", "N 3.94 -3.63 -2.61", "Ga 2.57 2.20 -1.67", "N 4.12 -0.63 -1.74", "H 3.17 -4.11 0.48", "H -2.08 -1.07 0.47", "H 3.91 -0.28 -0.79", "H 3.59 -6.35 -0.79", "N -1.32 -0.60 -2.61", "O 2.79 1.52 0.00", "N -0.09 -2.88 -4.44", "N 3.79 -6.69 -1.74", "N 6.58 -5.18 -1.74", "Ga 2.07 -6.85 -2.61", "Ga 4.86 -5.33 -2.61", "Ga 3.79 -0.04 -5.36", "Ga 1.00 -1.56 -5.36"]}, "run_times": ["the ground state of a slab in VASP, in PBEsol and then r²SCAN and then HSE06, with its answer to a field (132 atoms): 2,246 s on 16 vCPUs (AMD EPYC).", "a core hole of a slab in VASP, in PBEsol and then r²SCAN and then HSE06, 7 runs (132 atoms): 1,263 to 2,444 s each on 16 vCPUs (AMD EPYC, Intel Xeon)."]}